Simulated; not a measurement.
{"formula": "Sr2RhPaO6", "space_group": "Fm-3m", "property": "orbital make-up of the electronic states", "method": {"name": "r²SCAN, with Löwdin's projections of the states", "program": "our DFT code", "known_error": "In our tests on 61 crystals, our DFT code and VASP agreed within 0.05 eV on a centre and 1 point on a share nine times in ten, but another choice of orbitals often changes a share by 10 to 60% of itself, and typically moves a centre by 0.1 eV, or by 0.3 for an early metal's d and 0.7 for a metal's p."}, "notes": ["Our DFT code projects the states on free atoms' orbitals, made orthogonal by Löwdin's method, and our own script averages over energy, so counts and shares are approximate.", "A shell's centre is the mean energy of the middle 80% of its filled states, over all its element's atoms, and its marks are the means around their 10% and 90% points. Its count includes its share of the bonds, so a formally empty shell has one too.", "What a shell has below the lowest energy that is counted, as in the 2s bands of N, O and F, is left out, so its count can be short.", "Energies are from the valence-band top, and states are counted down to −12 eV. A shell may have gaps between its marks, so its centre is a mean and needn't be a level. Weight in a distant band can pull a mark far out, and the centre too.", "In reality the 5f states of Pa are much changed by spin–orbit coupling and by correlation, which are left out, so their figures are only a rough guide.", "The shares of the highest filled and the lowest empty state are means over any states that are degenerate with them. Those within 0.3 eV can differ, since a flatter band nearby can outweigh that state.", "The rest of the states lies in shells that aren't named, such as most elements' outer s, or in no orbital, as between the atoms. Most metals' empty p shells aren't projected on, so their neighbours' counts and shares take in part of that weight.", "The empty d shell of Sr is projected on for the shares, and not for the counts.", "The d shells of Sr and Pa are wide enough to take in part of the neighbours' states, so their weight in the filled states can be too high.", "The remaining notes are on the crystal's structure and ground state.", "Few compounds of Pa have been made, so a missing competing phase is likelier than usual.", "Where empty 5f levels set the gap, that in r²SCAN can be far narrower than a hybrid functional's, and we haven't tested it against measurement."], "values": {"filled_shells": {"Rh 4d": {"electrons_per_atom": 7.2, "centre_eV": -2.44, "lower_mark_eV": -5.9, "upper_mark_eV": -0.2}, "Pa 6d": {"electrons_per_atom": 1.9, "centre_eV": -4.78, "lower_mark_eV": -6.1, "upper_mark_eV": -2.3}, "Pa 5f": {"electrons_per_atom": 1.7, "centre_eV": -3.44, "lower_mark_eV": -5.1, "upper_mark_eV": -1.0}, "O 2p": {"electrons_per_atom": 4.9, "centre_eV": -3.86, "lower_mark_eV": -5.8, "upper_mark_eV": -1.9}}, "shares_within_0.3_eV_of_the_valence_band_top_percent": {"Rh 4d": 64, "O 2p": 31, "Pa 5f": 2, "Sr 4d": 2, "the rest": 1}, "shares_within_0.3_eV_of_the_conduction_band_bottom_percent": {"Pa 5f": 65, "Rh 4d": 20, "O 2p": 8, "Sr 4d": 2, "Pa 6d": 1, "the rest": 4}, "shares_of_the_highest_filled_state_percent": {"Rh 4d": 63, "O 2p": 35, "Sr 4d": 1, "the rest": 1}, "shares_of_the_lowest_empty_state_percent": {"Pa 5f": 98, "the rest": 2}}, "structure": {"cell": {"a": 8.293}, "sites": [["Sr", "8c", 0.25, 0.25, 0.25], ["Rh", "4a", 0, 0, 0], ["Pa", "4b", 0.5, 0.5, 0.5], ["O", "24e", 0.2424, 0, 0]], "relaxed_in": "r²SCAN", "starting_structure": "a calculated one from the Alexandria database"}, "ground_state": {"method": "r²SCAN", "program": "our DFT code", "energy_above_hull_meV_per_atom": 37, "magnetic_order": "none"}, "run_times": {"this_property": ["Our DFT code, r²SCAN single point with density of states, 2 runs (10 atoms, 6×6×6 k-mesh, 12×12×12 k-mesh for the density of states): 8 to 14 s each on 16 vCPUs (Intel Xeon).", "Of these, the runs added for the analysis of the shells (methods run: r²SCAN) used 2.1 vCPU-minutes.", "Of these, the runs added for the analysis of the band edges (methods run: r²SCAN) used 3.7 vCPU-minutes.", "A calculation may also rest on runs that weren't added for it."]}}